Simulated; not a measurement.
{"formula": "CsCdUI6", "space_group": "P312", "property": "band gap", "method": {"name": "HSE06, without phonons or spin–orbit coupling", "program": "dft", "known_error": "We have no test on such magnets, and in our tests on four magnetic dioxides of actinides HSE06 missed the measured gap by 0.3 eV on average."}, "notes": ["Spin–orbit coupling, which is left out, splits a partly filled f shell, and may change this gap markedly.", "The remaining notes are on the crystal's structure and ground state.", "The ground state's moments on uranium are the spins alone, without the orbital moments that spin–orbit coupling brings. The real moments on uranium, and their order, may be quite different, or they may vanish.", "r²SCAN+U can choose the wrong magnetic order, or give one to a crystal that really has none."], "caution": "The crystal's structure or ground state is in some doubt; see the notes after the results.", "values": {"band_gap_eV": 2.12, "gap_type": "direct", "valence_top_at": "Γ", "conduction_bottom_at": "Γ", "least_direct_gap_eV": 2.12, "band_gap_with_spin_orbit_eV": null, "sizes_of_the_largest_moments_within_atomic_spheres_μB": {"U": 2.86}}, "structure": {"cell": {"a": 7.926, "c": 8.707}, "sites": [["Cs", "1a", 0, 0, 0], ["Cd", "1d", "1/3", "2/3", 0.5], ["U", "1f", "2/3", "1/3", 0.5], ["I", "6l", 0.013, 0.3719, 0.2956]], "relaxed_in": "r²SCAN+U (U = 1 eV on uranium)", "starting_structure": "a calculated one from the Alexandria database"}, "ground_state": {"method": "r²SCAN+U", "program": "dft", "energy_above_hull_meV_per_atom": 31, "band_gap_eV": 1.57, "band_gap_with_spin_orbit_eV": 1.31, "magnetic_order": "ferromagnetic", "kind_of_order_is_decided_in_this_method": false}, "notes_on_the_results": {"notes": ["Both edges belong to the majority spin.", "The valence bands are as high at A, to within 0.01 eV.", "HSE06 with spin–orbit coupling isn't set up here for magnets. The change that the coupling makes in r²SCAN+U would leave a gap of 1.86 eV, but what it does to this partly filled shell there needn't hold in HSE06.", "The remaining notes are on the crystal's structure and ground state.", "The magnetic order is undecided, since the lowest states are too close to rank with confidence. The spins lie 7.9 Å or more apart and hardly couple, so they would be paramagnetic at all but the lowest temperatures."]}, "run_times": {"this_property": ["HSE06 single point with band energies (9 atoms, 3×3×3 k-mesh, bands at 5 k-points, spin-polarised): 3.4 min on 16 vCPUs (AMD EPYC).", "HSE06 single point with band energies (9 atoms, 3×3×3 k-mesh, bands at 5 k-points, spin-polarised): 3.8 min on 32 vCPUs (Intel Xeon).", "PBEsol+U single point, 6 runs (9 atoms, 2×2×2 k-mesh, spin-polarised): 23 s to 5.0 min each on 4 vCPUs (Intel Xeon), summing to 17 min.", "PBEsol+U search for the lowest filling of the orbitals (9 atoms, 2×2×2 k-mesh, spin-polarised, light settings): 6.8 min on 4 vCPUs (Intel Xeon).", "Together these used 4.5 vCPU-hours."]}}